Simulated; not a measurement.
{"formula": "NaBi2PaS6", "space_group": "R3", "property": "relaxed structure and formation energy", "method": {"name": "r²SCAN+rVV10", "program": "dft", "known_error": "On compounds of Pa to Cm in our tests, with or without rVV10, it missed over 50 measured formation enthalpies by 0.07 to 0.08 eV per atom and 147 volumes by 2.2% on average. Its competing phases and elements may have used any of our builds. Put on one zero, their energies agreed within 0.13 meV per atom in nine of ten, but about one magnetic run in fifty ended in another state."}, "notes": ["A learned potential took the relaxation's first steps, and DFT finished it. No distortion of lower symmetry was looked for, except any that an order of spins or orbitals brings, so the crystal may be unstable against one.", "The values with spin–orbit coupling rest on a further run, with no atom moved. All the others leave it out. With Pa to Cm we haven't tested the coupling's effect on the formation energy against measurement, and it can differ much between functionals and between programs.", "The hull is built from a list of measured and predicted phases of these elements, in the same method. Most of those were relaxed by a learned potential and then loosely by DFT, which in a few left the potential's cell as it was.", "In our tests the cohesive energies of Th to Cm missed by up to 1 eV per atom.", "Without spin–orbit coupling, which lowers free atoms of Tl, Pb, Bi and Po, the cohesive energy is too high.", "A label such as Bi1 counts that element's sites, in the structure's order.", "Our list of phases has no other structure of this formula, so none was compared.", "Few compounds of Pa have been made, so a missing competing phase is likelier than usual.", "Protactinium has no stable isotope, so this crystal is radioactive.", "Without spin–orbit coupling, the gap in r²SCAN+rVV10 of a compound of Pb, Bi or Po can be far wider than the real one, as it is in PbTe and Bi₂Te₃.", "With spin–orbit coupling a gap in r²SCAN+rVV10 is usually too narrow, so it needn't be nearer the real one than the gap without."], "structure": {"cell": {"a": 6.997, "c": 18.564}, "sites": [["Na", "3a", 0, 0, 0], ["Bi", "3a", 0, 0, 0.2009], ["Bi", "3a", 0, 0, 0.707], ["Pa", "3a", 0, 0, 0.5097], ["S", "9b", 0.0067, 0.3671, 0.7707], ["S", "9b", 0.0417, 0.6683, 0.2683]], "relaxed_in": "r²SCAN+rVV10", "before_relaxation": {"source": "a calculated one from the Alexandria database", "space_group": "R3", "cell": {"a": 7.062, "c": 18.859}, "sites": [["Na", "3a", 0, 0, 0], ["Bi", "3a", 0, 0, 0.1995], ["Bi", "3a", 0, 0, 0.7059], ["Pa", "3a", 0, 0, 0.5108], ["S", "9b", 0.0044, 0.3639, 0.7725], ["S", "9b", 0.0454, 0.6709, 0.2682]]}}, "values": {"formation_energy_eV_per_atom": -1.051, "energy_above_hull_meV_per_atom": 41, "cohesive_energy_eV_per_atom": 4.21, "band_gap_eV": 1.76, "gap_is_direct": false, "least_direct_gap_eV": 1.89, "density_g_per_cm3": 5.47, "volume_Å3_per_atom": 26.23, "magnetic_order": "none", "formation_energy_with_spin_orbit_eV_per_atom": -0.988, "band_gap_with_spin_orbit_eV": 1.22, "least_direct_gap_with_spin_orbit_eV": 1.29, "dimensions_of_bonding": 3, "is_polar": true, "nearest_neighbours_Å": {"Pa–S": 2.64, "Na–S": 2.77, "Bi–S": 2.78}, "neighbours": {"Na": "6 S (3 at 2.77 and 3 at 2.93 Å) [NaS₆ octahedron, angles 81 to 102°]", "Bi1": "6 S (3 at 2.78 and 3 at 2.84 Å) [BiS₆ octahedron, angles 81 to 101°]", "Bi2": "6 S (3 at 2.81 and 3 at 2.83 Å) [BiS₆ octahedron, angles 78 to 103°]", "Pa": "6 S (3 at 2.64 and 3 at 2.66 Å) [PaS₆ octahedron, angles 83 to 96°]", "S1": "1 Pa at 2.64 Å, 2 Bi at 2.81 and 2.84 Å and 1 Na at 2.93 Å", "S2": "1 Pa at 2.66 Å, 1 Na at 2.77 Å and 2 Bi at 2.78 and 2.83 Å"}, "shortest_distances_of_other_pairs_Å": {"Bi–Pa": 3.66, "Na–Bi": 3.73}, "lowest_mixture_of_other_formulas": [{"formula": "NaBiS2", "space_group": "R-3m", "share_of_atoms": 0.4, "formation_energy_eV_per_atom": -0.894, "structure_is_from": "the Materials Project"}, {"formula": "Pa2S5", "space_group": "C2/c", "share_of_atoms": 0.35, "formation_energy_eV_per_atom": -1.776, "structure_is_from": "Alexandria"}, {"formula": "Bi2S3", "space_group": "Pnma", "share_of_atoms": 0.25, "formation_energy_eV_per_atom": -0.454, "structure_is_from": "the Materials Project"}], "energy_above_that_mixture_meV_per_atom": 41}, "notes_on_the_results": {"notes": ["Through its 6 S, Na shares a face with 1 Bi, edges with 3 Bi, and corners with 3 Bi and 6 Pa. Through its 6 S, Bi1 shares a face with 1 Na, edges with 3 Pa, and corners with 3 Na and 6 Bi (Bi–S–Bi 126 to 134°). Through its 6 S, Bi2 shares a face with 1 Pa, edges with 3 Na, and corners with 6 Bi (Bi–S–Bi 126 to 134°) and 3 Pa. Through its 6 S, Pa shares a face with 1 Bi, edges with 3 Bi, and corners with 6 Na and 3 Bi.", "The formation energy is relative to bcc Na, rhombohedral Bi, tetragonal Pa and orthorhombic S₈.", "No moments survive from a start with parallel spins.", "The band gap is indirect, from Γ to a point near k = (0.26, 0.19, 1.5). The least direct gap lies at Γ. Here k is in the reciprocal axes of the conventional cell."]}, "run_times": {"relaxation_and_ground_state": ["The learned potential PET-MAD, first guess at the structure, which DFT may not use (10 atoms): 13 s on 4 vCPUs (Intel Xeon).", "r²SCAN+rVV10 single point, 3 runs (10 atoms): from 7 s (3×3×3 k-mesh) to 19 s (162 k-points) on 4 vCPUs (Intel Xeon), summing to 44 s.", "r²SCAN+rVV10 relaxation (10 atoms, 50 k-points, 6 steps): 6 s on 16 vCPUs (AMD EPYC).", "r²SCAN+rVV10 single point with band energies, 2 runs (10 atoms, 50 k-points): 13 s (bands at 18 k-points) and 19 s (bands at 41 k-points) on 4 vCPUs (Intel Xeon).", "r²SCAN+rVV10+SOC single point with band energies, 2 runs (10 atoms, 3×3×3 k-mesh): 9 s (with a search for the band edges over many further k-points) and 13 s (bands at 10 k-points) on 16 vCPUs (Intel Xeon).", "Together these used 13 vCPU-minutes."]}}